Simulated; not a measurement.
{"property": "hyperfine couplings of a paramagnetic defect, as ESR and ENDOR would see them", "host": "monoclinic ZrO₂", "formula": "ZrO2", "defect": "Mg on a site of Zr next to a vacancy of O", "symbol": "Mg_Zr–v_O", "charge": 1, "spin_S": "1/2", "lies_on": "site 2 of O's 2 kinds (3 Zr at a mean 2.09 Å in the crystal)", "method": "Every coupling is calculated by DFT, and not measured, in the plane-wave PAW program VASP 6.6.1 (a patched build), with the tensors as in Szász, Hornos, Marsman and Gali (Phys. Rev. B 88, 075202). Each is under its method's name: the screened hybrid HSE06; DD-PBE0, an unscreened hybrid with a share of 1/ε∞ = 0.206 of exact exchange (with ε∞ from r²SCAN in our DFT code); the meta-GGA r²SCAN; or the GGA PBEsol. With less exact exchange a trapped carrier tends to spread further. The cell has 144 sites, on r²SCAN's lattice from our DFT code, with the Γ point alone, a cutoff of 405 eV and the PAW files Mg_pv, O and Zr_sv_GW. The starting structure and the spin came from an earlier search over sites, shapes and spins, in r²SCAN and HSE06 in our DFT code. HSE06 relaxed it at that spin, aiming at forces under 0.05 eV/Å. Each method was then made self-consistent at that one structure and spin, from HSE06's orbitals. The contact term includes VASP's perturbative term for the core's polarisation at O, which VASP finds with a GGA's potential in every method. It leaves out the frozen core's polarisation at Mg and Zr. The calculation is scalar-relativistic, with no spin–orbit coupling, and so has no g shift and no orbital term. It has no vibrations either. Nuclear spins, moments and abundances are from EasySpin's table, after Stone (IAEA INDC(NDS)-0658 and 0650).", "lab_check": "For nuclei other than transition-metal guests' own, the method passed its check against 73 measured couplings of 45 centres: HSE06's median error in a coupling's size was 7%, with 65 within 30%. DD-PBE0's was 7%, r²SCAN's 10% and PBEsol's 19%. HSE06's median error in 16 measured quadrupole couplings' sizes was 8%, and 58 of 71 centres had the point group of their source's model. Signs weren't checked, and many of the measured values were read from abstracts or from others' tables. Another 8 measured centres have no finished calculation.", "known_error": "In tests in HSE06 on a few centres, the largest coupling of the atom with the most spin changed by up to 7% in a cell twice as large (5 centres, in SiC, AlN, Si₃N₄ and HfO₂), by up to 3% with a higher cutoff and finer grids (9 centres), and by under 1% when relaxed further (10). In the first two of those tests, weaker couplings changed by up to 11% and 6%. All of those were at the Γ point. For five more centres in smaller cells of InGaZnO₄, In₂O₃ and ZnO, three of them at a mean-value point, the higher cutoff and finer grids changed none by over 4%. In narrower gaps the spin reaches further, and the errors are larger: for Se⁺ in Si, in PBEsol, 512 sites on a mesh changed the nearest Si's coupling by about 20%, and a weaker one by over a factor of two. Each PAW file was tested on a few small radicals or free ions, against all-electron X2C in PySCF in the same functional, with the coupling's operator by our own code. Each isotope below has VASP's error in a for the worst test with s-like spin, and for the worst with pure p or d spin, whose a comes from polarisation alone, where there was such a test. Those errors are percentages of the all-electron HSE06 value, and a positive one lies on the side away from zero. With p or d spin, much of r²SCAN's and PBEsol's difference from HSE06 in a is this error in the core's treatment, so b and the atoms' spins compare the functionals more fairly. The field gradients weren't tested in that way. Quadrupole couplings of B, Zn, Ga, Ge and In may be somewhat off. Searching 61 defects again, with three times the random moves, found a lower state at 7 of their 183 stable charges (4%).", "definitions": "Couplings are for H = S·A·I, with the state's whole spin S, and include the sign of the isotope's magnetic moment. The isotropic part a is the contact term. The axial part b is half of the dipolar principal value of largest size, so an axial tensor has a + 2b along its axis and a − b across it. At g = 2, 28.0 MHz splits a line by 1 mT. Vzz is the electric field gradient's principal value of largest size, and η is |Vxx − Vyy|/|Vzz|. In the methods other than HSE06, b and Vzz are from the principal values whose axes lie nearest to HSE06's. An atom's spin is the net spin, in electrons, of all the space that is nearer to it than to any other atom, so a vacancy's is shared among its neighbours. The parts by angular momentum are those within its PAW sphere, which misses much of a diffuse orbital and can take in some of a neighbour's. Places are in Å from the defect's middle. They and the axes are in the Cartesian frame of the primitive cell below. A small v is a vacancy.", "notes": ["In the search this charge was never the lowest, at any Fermi level in the gap, so it would be seen only out of equilibrium, as after light or irradiation.", "A small a of Zr is rough, and wasn't used in finding the point group. The couplings were calculated with VASP's fine grid doubled. "], "structure_in_HSE06": {"in_words": "One Mg lies 0.30 Å from a 7-fold site of Zr, with 6 O at 2.06 to 2.19 Å. A 3-fold site of O is empty, 2.32 Å from the Mg.", "atoms_as_element_x_y_z_spin": ["Mg 1.02 -0.54 0.15 0.00", "O 2.37 -1.70 -0.89 0.00", "O 1.43 0.94 1.54 0.00", "O -2.94 0.96 -0.93 0.00", "O -0.11 -1.21 -1.52 0.07", "O 1.86 1.04 -1.10 0.00", "O 1.87 -1.67 1.81 0.00", "O -0.63 -1.76 0.93 0.84", "Zr -2.31 2.23 0.67 0.00", "Zr -1.74 -0.24 -2.16 0.00", "O -1.39 1.27 2.29 0.00", "O -0.47 3.07 0.77 0.00", "O -0.56 1.33 -2.73 0.00", "O -2.89 -1.71 -0.86 0.00"]}, "spin_on_all_atoms_by_element": {"HSE06": {"Mg": 0.0, "O": 1.03, "Zr": -0.03}, "DD-PBE0": {"Mg": 0.0, "O": 1.03, "Zr": -0.02}, "r²SCAN": {"Mg": 0.0, "O": 1.03, "Zr": -0.03}, "PBEsol": {"Mg": 0.0, "O": 1.03, "Zr": -0.03}}, "isotopes": {"²⁵Mg": {"I": "5/2", "γ/2π_MHz/T": -2.608, "Q_barn": 0.199, "natural_abundance_percent": 10.0, "tests_on_radicals": {"with s-like spin": {"all_electron_a_in_HSE06_MHz": -177, "VASP's_error_percent": {"HSE06": 0, "r²SCAN": -6, "PBEsol": 0}}, "VASP's_error_in_b_in_HSE06_percent": 1}}, "¹⁷O": {"I": "5/2", "γ/2π_MHz/T": -5.774, "Q_barn": -0.0256, "natural_abundance_percent": 0.038, "tests_on_radicals": {"with s-like spin": {"all_electron_a_in_HSE06_MHz": -275, "VASP's_error_percent": {"HSE06": 3, "r²SCAN": 15, "PBEsol": 6}}, "with pure p spin": {"all_electron_a_in_HSE06_MHz": -58.8, "VASP's_error_percent": {"HSE06": 5, "r²SCAN": 69, "PBEsol": 19}}, "VASP's_error_in_b_in_HSE06_percent": 2}}, "⁹¹Zr": {"I": "5/2", "γ/2π_MHz/T": -3.975, "Q_barn": -0.176, "natural_abundance_percent": 11.22, "tests_on_radicals": {"with pure d spin": {"all_electron_a_in_HSE06_MHz": 241, "VASP's_error_percent": {"HSE06": 16, "r²SCAN": 58}}, "with s-like spin": {"all_electron_a_in_HSE06_MHz": -255, "VASP's_error_percent": {"HSE06": -12, "r²SCAN": -9, "PBEsol": -10}}, "VASP's_error_in_b_in_HSE06_percent": 0}}}, "about_the_shells": "No symmetry was imposed on the runs. The approximate point group has those of the crystal's operations that keep the nearby atoms within 0.07 Å (0.2 Å in a flexible network, if its bonds match), and the main spins and their couplings within 15%, in HSE06 or on a mesh if one was run. Spins and tensors are averaged over it, since the supercell and its k-point often have less symmetry than the defect. Where they split like nuclei by more than that, the group found is too low. A shell is the nuclei of one element that lie about as far from the defect's middle and whose principal values match within about 5% of the largest, by symmetry or by chance. Its values are their mean, and its place, neighbours and axis are those of one of them. Only the defect's own atoms, those with the most spin and the most strongly coupled are given, and none that lies nearly as close to the defect's image in the next cell. The values are for one frozen structure, whose spin can be gathered on fewer atoms than ESR finds. A real centre that hops or tunnels between like distortions shows their average, and one on another of the host's sites may differ.", "approximate_point_group": "C1", "shells": [{"nucleus": "²⁵Mg", "count": 1, "role": "the defect's own", "place_Å": "1.02 -0.54 0.15", "from_the_nearest_atom_with_the_most_spin_Å": 2.19, "neighbours": "6 O at 2.06 to 2.19 Å", "spin_on_each_atom": {"HSE06": -0.003, "DD-PBE0": -0.003, "r²SCAN": -0.003, "PBEsol": -0.003}, "spin_in_its_sphere_in_HSE06": {"s": -0.001, "p": -0.001}, "isotropic_a_MHz": {"HSE06": 2.42, "DD-PBE0": 2.42, "r²SCAN": 2.38, "PBEsol": 2.26}, "axial_b_MHz": {"HSE06": -0.34, "DD-PBE0": -0.33, "r²SCAN": -0.28, "PBEsol": -0.25}, "principal_values_in_HSE06_MHz": [2.79, 2.73, 1.74], "axis_of_b_in_HSE06": "0.66 0.67 -0.34", "quadrupole_coupling_eQVzz/h_MHz": {"HSE06": -8.55, "DD-PBE0": -8.4, "r²SCAN": -8.14, "PBEsol": -7.28}, "η_in_HSE06": 0.62}, {"nucleus": "¹⁷O", "count": 1, "role": "the one with the most spin in HSE06", "place_Å": "-0.63 -1.76 0.93", "neighbours": "1 Mg at 2.19 Å and 2 Zr at 2.21 to 2.31 Å", "spin_on_each_atom": {"HSE06": 0.842, "DD-PBE0": 0.82, "r²SCAN": 0.768, "PBEsol": 0.634}, "spin_in_its_sphere_in_HSE06": {"s": 0.012, "p": 0.675}, "isotropic_a_MHz": {"HSE06": -44.3, "DD-PBE0": -40.6, "r²SCAN": -89.8, "PBEsol": -23.8}, "core's_part_of_a_in_HSE06_MHz": 107, "axial_b_MHz": {"HSE06": -124, "DD-PBE0": -122, "r²SCAN": -115, "PBEsol": -93.1}, "principal_values_in_HSE06_MHz": [-293, 80.9, 79.5], "axis_of_b_in_HSE06": "-0.42 0.36 0.83", "quadrupole_coupling_eQVzz/h_MHz": {"HSE06": -14.4, "DD-PBE0": -14.0, "r²SCAN": -13.0, "PBEsol": -10.1}, "η_in_HSE06": 0.1}, {"nucleus": "¹⁷O", "count": 1, "place_Å": "-0.11 -1.21 -1.52", "from_the_nearest_atom_with_the_most_spin_Å": 2.57, "neighbours": "2 Zr at 2.01 to 2.12 Å and 1 Mg at 2.12 Å", "spin_on_each_atom": {"HSE06": 0.071, "DD-PBE0": 0.08, "r²SCAN": 0.1, "PBEsol": 0.131}, "spin_in_its_sphere_in_HSE06": {"s": 0.003, "p": 0.064}, "isotropic_a_MHz": {"HSE06": -18.0, "DD-PBE0": -17.8, "r²SCAN": -23.9, "PBEsol": -15.3}, "core's_part_of_a_in_HSE06_MHz": 10.3, "axial_b_MHz": {"HSE06": -12.4, "DD-PBE0": -13.7, "r²SCAN": -16.6, "PBEsol": -20.3}, "principal_values_in_HSE06_MHz": [-42.8, -5.72, -5.37], "axis_of_b_in_HSE06": "-0.20 -0.43 0.88", "quadrupole_coupling_eQVzz/h_MHz": {"HSE06": 1.64, "DD-PBE0": 1.7, "r²SCAN": 1.86, "PBEsol": 2.02}, "η_in_HSE06": 0.46}, {"nucleus": "¹⁷O", "count": 1, "place_Å": "-0.93 -1.26 3.46", "from_the_nearest_atom_with_the_most_spin_Å": 2.6, "neighbours": "3 Zr at 2.05 to 2.20 Å", "spin_on_each_atom": {"HSE06": 0.069, "DD-PBE0": 0.075, "r²SCAN": 0.087, "PBEsol": 0.108}, "spin_in_its_sphere_in_HSE06": {"s": 0.002, "p": 0.062}, "isotropic_a_MHz": {"HSE06": -16.1, "DD-PBE0": -15.4, "r²SCAN": -19.9, "PBEsol": -11.2}, "core's_part_of_a_in_HSE06_MHz": 10.1, "axial_b_MHz": {"HSE06": -12.1, "DD-PBE0": -12.9, "r²SCAN": -14.7, "PBEsol": -17.0}, "principal_values_in_HSE06_MHz": [-40.2, -4.18, -3.75], "axis_of_b_in_HSE06": "-0.08 -0.08 0.99", "quadrupole_coupling_eQVzz/h_MHz": {"HSE06": -1.38, "DD-PBE0": -1.45, "r²SCAN": -1.55, "PBEsol": -1.81}, "η_in_HSE06": 0.95}, {"nucleus": "⁹¹Zr", "count": 1, "place_Å": "-2.27 -3.20 0.55", "from_the_nearest_atom_with_the_most_spin_Å": 2.21, "neighbours": "7 O at 2.03 to 2.27 Å", "spin_on_each_atom": {"HSE06": -0.01, "DD-PBE0": -0.01, "r²SCAN": -0.012, "PBEsol": -0.011}, "spin_in_its_sphere_in_HSE06": {"s": -0.002, "p": -0.001, "d": -0.008}, "isotropic_a_MHz": {"HSE06": 9.25, "DD-PBE0": 9.21, "r²SCAN": 8.71, "PBEsol": 6.92}, "axial_b_MHz": {"HSE06": 0.44, "DD-PBE0": 0.4, "r²SCAN": 0.37, "PBEsol": 0.19}, "principal_values_in_HSE06_MHz": [10.1, 9.02, 8.59], "axis_of_b_in_HSE06": "0.50 0.75 0.44", "quadrupole_coupling_eQVzz/h_MHz": {"HSE06": 22.0, "DD-PBE0": 21.7, "r²SCAN": 20.5, "PBEsol": 18.5}, "η_in_HSE06": 0.88}, {"nucleus": "⁹¹Zr", "count": 1, "place_Å": "0.34 -2.73 2.79", "from_the_nearest_atom_with_the_most_spin_Å": 2.31, "neighbours": "7 O at 2.05 to 2.31 Å", "spin_on_each_atom": {"HSE06": -0.011, "DD-PBE0": -0.01, "r²SCAN": -0.011, "PBEsol": -0.009}, "spin_in_its_sphere_in_HSE06": {"s": -0.002, "d": -0.008}, "isotropic_a_MHz": {"HSE06": 8.68, "DD-PBE0": 8.17, "r²SCAN": 8.34, "PBEsol": 8.09}, "axial_b_MHz": {"HSE06": -0.3, "DD-PBE0": -0.35, "r²SCAN": -0.46, "PBEsol": -0.55}, "principal_values_in_HSE06_MHz": [9.1, 8.85, 8.08], "axis_of_b_in_HSE06": "0.74 -0.09 0.67", "quadrupole_coupling_eQVzz/h_MHz": {"HSE06": -32.5, "DD-PBE0": -32.2, "r²SCAN": -31.2, "PBEsol": -29.7}, "η_in_HSE06": 0.37}, {"nucleus": "⁹¹Zr", "count": 1, "place_Å": "-0.15 -0.54 5.39", "from_the_nearest_atom_with_the_most_spin_Å": 4.64, "neighbours": "7 O at 2.04 to 2.28 Å", "spin_on_each_atom": {"HSE06": 0.002, "DD-PBE0": 0.002, "r²SCAN": 0.002, "PBEsol": 0.002}, "spin_in_its_sphere_in_HSE06": {"p": 0.001, "d": 0.001}, "isotropic_a_MHz": {"HSE06": -2.79, "DD-PBE0": -2.88, "r²SCAN": -3.16, "PBEsol": -2.34}, "axial_b_MHz": {"HSE06": -1.04, "DD-PBE0": -1.12, "r²SCAN": -1.26, "PBEsol": -1.44}, "principal_values_in_HSE06_MHz": [-4.88, -1.75, -1.75], "axis_of_b_in_HSE06": "0.43 0.40 0.81", "quadrupole_coupling_eQVzz/h_MHz": {"HSE06": -24.4, "DD-PBE0": -24.4, "r²SCAN": -24.3, "PBEsol": -24.3}, "η_in_HSE06": 0.37}, {"nucleus": "⁹¹Zr", "count": 1, "place_Å": "1.13 -2.66 -2.43", "from_the_nearest_atom_with_the_most_spin_Å": 3.9, "neighbours": "7 O at 2.09 to 2.34 Å", "spin_on_each_atom": {"HSE06": -0.002, "DD-PBE0": -0.002, "r²SCAN": -0.002, "PBEsol": -0.001}, "spin_in_its_sphere_in_HSE06": {"d": -0.001}, "isotropic_a_MHz": {"HSE06": 1.15, "DD-PBE0": 1.19, "r²SCAN": 1.53, "PBEsol": 2.01}, "axial_b_MHz": {"HSE06": 0.08, "DD-PBE0": 0.09, "r²SCAN": 0.11, "PBEsol": 0.15}, "principal_values_in_HSE06_MHz": [1.31, 1.14, 0.99], "quadrupole_coupling_eQVzz/h_MHz": {"HSE06": -32.6, "DD-PBE0": -32.6, "r²SCAN": -32.1, "PBEsol": -32.1}, "η_in_HSE06": 0.9}], "agreement_between_methods": {"about": "Each is against HSE06. The overlap is 1 − Σ|s − s′|/Σ(|s| + |s′|) over all atoms, and is 1 where their spins are the same. The counts and the mean are over the shells above that have a principal value of 5 MHz or more in HSE06, and the mean is of the changes' sizes, in the principal value whose axis lies nearest to that of HSE06's largest. DD-PBE0 has nearly HSE06's share of exact exchange in this host, so their agreement is little test.", "DD-PBE0": {"overlap_of_the_atoms'_spins": 0.98, "shells_with_the_same_sign_of_a": "5 of 5", "same_strongest_shell": true, "mean_change_in_the_largest_principal_value_percent": 3}, "r²SCAN": {"overlap_of_the_atoms'_spins": 0.93, "shells_with_the_same_sign_of_a": "5 of 5", "same_strongest_shell": true, "mean_change_in_the_largest_principal_value_percent": 15}, "PBEsol": {"overlap_of_the_atoms'_spins": 0.8, "shells_with_the_same_sign_of_a": "5 of 5", "same_strongest_shell": true, "mean_change_in_the_largest_principal_value_percent": 21}}, "host_crystal": {"space_group": "P2_1/c", "primitive_cell_Å": ["5.1534 0.0000 -0.0098", "0.0000 5.2249 0.0000", "-0.8617 0.0000 5.2606"], "supercell_matrix": [[-1, -2, -1], [1, -2, 1], [-2, 1, 1]], "nearest_image_Å": 12.5}, "run_times": ["a rough start in PBEsol or PBEsol+U, an HSE06 relaxation, and the couplings in HSE06 and then in the three other methods, in VASP (143 atoms): 12,363 s on 16 vCPUs (AMD EPYC)."]}